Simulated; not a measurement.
{"formula": "K7Fe5S10", "space_group": "C2/c", "property": "magnetic ground state among collinear orders", "method": {"name": "r²SCAN+rVV10", "program": "dft", "known_error": "On insulators without a U in our tests, it told rightly whether a magnet has a net moment or is an antiferromagnet in 124 of 135, missed measured ordered moments by 0.4 μB on average, and gave an order to 9 of 22 that really have none. Its competing phases and elements may have used any of our builds. Put on one zero, their energies agreed within 0.13 meV per atom in nine of ten, but about one magnetic run in fifty ended in another state."}, "notes": ["The moments are spins alone, and a site's is that within a sphere whose radius is about 0.4 of its atom's shortest bond.", "A label such as Fe1 counts that element's sites, in the structure's order.", "r²SCAN's large moments can open a gap in a chalcogenide or pnictide of Fe, Co or Ni that is really a metal, as FeSe is, though a real gap may also be over twice as wide."], "caution": "Some of these results are doubtful; see the notes after them.", "values": {"magnetic_order": "antiferromagnetic", "kind_of_order_is_decided_in_this_method": true, "net_moment_μB_per_formula_unit": 0.0, "site_moments_μB": {"Fe1": [3.33, -3.33], "Fe2": [3.37, -3.37], "Fe3": [3.36, -3.36, 3.32, -3.32], "S1": [0.2, -0.2, 0.04, -0.04], "S2": [0.17, -0.17, 0.03, -0.03], "S5": [0.17, -0.17]}, "list_of_orders": [{"order": "the ground state's order (spins opposed in none of the Fe3–Fe3 pairs at 2.71 Å, half of the Fe1–Fe2 pairs at 2.82 Å and all of the Fe1–Fe1 pairs at 6.51 Å)", "energy_meV_per_magnetic_atom": -241}, {"order": "spins opposed in none of the Fe3–Fe3 pairs at 2.71 Å, half of the Fe1–Fe2 pairs at 2.82 Å and none of the Fe1–Fe1 pairs at 6.51 Å", "energy_meV_per_magnetic_atom": -240}, {"order": "spins opposed in half of the Fe3–Fe3 pairs at 2.71 Å, half of the Fe1–Fe2 pairs at 2.82 Å and all of the Fe1–Fe1 pairs at 6.51 Å", "energy_meV_per_magnetic_atom": -228}, {"order": "spins opposed in all of the Fe3–Fe3 pairs at 2.71 Å, 3/4 of the Fe1–Fe2 pairs at 2.82 Å and all of the Fe1–Fe1 pairs at 6.51 Å", "energy_meV_per_magnetic_atom": -215}, {"order": "parallel spins", "energy_meV_per_magnetic_atom": 0}]}, "structure": {"cell": {"a": 27.562, "b": 11.42, "c": 7.148, "beta": 102.36}, "sites": [["K", "4e", 0, 0.1076, 0.25], ["K", "8f", 0.0765, 0.3969, 0.4346], ["K", "8f", 0.1462, 0.0241, 0.5045], ["K", "8f", 0.2204, 0.3884, 0.543], ["Fe", "4e", 0, 0.7622, 0.25], ["Fe", "8f", 0.0994, 0.2722, 0.9388], ["Fe", "8f", 0.2019, 0.2795, 0.0134], ["S", "8f", 0.031, 0.3483, 0.0116], ["S", "8f", 0.0671, 0.131, 0.7111], ["S", "8f", 0.1482, 0.4044, 0.8296], ["S", "8f", 0.1534, 0.2139, 0.2122], ["S", "8f", 0.227, 0.1346, 0.8257]], "relaxed_in": "r²SCAN+rVV10", "starting_structure": "a calculated one from the Materials Project"}, "ground_state": {"method": "r²SCAN+rVV10", "program": "dft", "energy_above_hull_meV_per_atom": 4}, "notes_on_the_results": {"notes": ["By their coarse meshes of k-points, the list's energies can be several meV off.", "With no atom moved, an order that alternates from cell to cell lies 2.3 meV per Fe lower than the order that the search found.", "Spins are opposed in all of the Fe2–Fe3 pairs at 2.76 Å and in none of the Fe3–Fe3 pairs at 2.78 Å.", "This is the lowest state found from 80 collinear starts. The list's distances and energies, per Fe, are from rougher runs with fewer k-points, on the structure to which parallel spins first relaxed. With the two compared states relaxed and with the full k-points, this state lies 271 meV per Fe below parallel spins. The list leaves out further states, from −216 up.", "Parallel spins gain 9.5 meV per Fe by a distortion that changes the crystal's symmetry, to which an opposed order led, and the comparison allows for that.", "In its magnetic order, a distortion shifts atoms by up to 0.08 Å, which is averaged out in the structure that is given. Before that averaging, half of Fe2 has 4 S (1 at 2.21, 2 at 2.27 and 1 at 2.30 Å) and half has 4 S at 2.26 to 2.36 Å; Fe1 has 4 S (1 at 2.25, 2 at 2.28 and 1 at 2.29 Å)."]}}